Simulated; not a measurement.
{"formula": "TiTa2Te4", "space_group": "C2/m", "property": "altermagnetism and spin splitting", "method": {"name": "r²SCAN", "program": "dft", "known_error": "Its classing of a given order agreed with a second analysis for all 137 antiferromagnets in our tests, so it is as sure as the calculated order and structure."}, "notes": ["The values leave out spin–orbit coupling.", "The remaining notes are on the crystal's structure and ground state.", "r²SCAN can give a metal moments that are too large, or that the real one lacks, and can choose the wrong order."], "values": {"is_altermagnet": false, "largest_spin_moment_within_a_sphere_μB": 1.21}, "structure": {"cell": {"a": 15.145, "b": 3.672, "c": 6.757, "beta": 114.33}, "sites": [["Ti", "2a", 0, 0, 0], ["Ta", "4i", 0.2546, 0, 0.3304], ["Te", "4i", 0.1016, 0, 0.4501], ["Te", "4i", 0.3571, 0, 0.0208]], "relaxed_in": "r²SCAN", "starting_structure": "a calculated one from the Alexandria database"}, "ground_state": {"method": "r²SCAN", "program": "dft", "energy_above_hull_meV_per_atom": 42, "magnetic_order": "antiferromagnetic"}, "notes_on_the_results": {"notes": ["In the calculated order, spins are parallel out to 3.67 Å, and opposed in all of the Ti–Ti pairs at 6.76 Å and in none at 7.34 Å. The real crystal's pattern can be another.", "It isn't an altermagnet, since a translation takes one spin's atoms to the other's, which makes the two spins' bands the same at every k-point. None of the orders that were searched is one."]}}